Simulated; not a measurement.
{"formula": "HoAgSe2", "space_group": "I4_1md", "property": "Bader charges", "method": {"name": "r²SCAN, with Bader's analysis of the density", "program": "our DFT code", "known_error": "In our tests on ten compounds of lanthanides with 4f in the core, our DFT code's charge on the lanthanide was 0.03 to 0.08 e higher than VASP's, and no other element's differed by more."}, "notes": ["A Bader charge is not an oxidation state: in a salt it's usually smaller, and in an alloy it also counts how the atoms share the space.", "Our own script averages the atoms' charges, and gives any maximum of the density on a bond between two like atoms of a non-metal or metalloid to those atoms.", "The remaining notes are on the crystal's structure and ground state.", "A real form can lie above another if it is made at high pressure or temperature. DFT can also misrank two forms, as r²SCAN puts rutile above anatase, and hcp Co above bcc.", "Ho is calculated as trivalent, with its 4f electrons held in the core, so their moment and levels are left out. Its PAW file is pslibrary's, regenerated with an added f projector that was set by agreement with VASP.", "r²SCAN puts Cu's and Ag's filled d levels too high, so such a compound's gap is typically 0.6 to 1.1 eV too narrow, and can close."], "structure": {"cell": {"a": 5.634, "c": 12.289}, "sites": [["Ag", "4a", 0, 0, 0], ["Ho", "4a", 0, 0, 0.4646], ["Se", "4a", 0, 0, 0.2311], ["Se", "4a", 0, 0, 0.6946]], "relaxed_in": "r²SCAN", "starting_structure": "a calculated one from the Materials Project"}, "values": {"mean_charges_e": {"Ag": 0.39, "Ho": 1.92, "Se": -1.16}, "mean_basin_volumes_Å3": {"Ag": 21.1, "Ho": 15.8, "Se": 30.3}}, "ground_state": {"method": "r²SCAN", "program": "our DFT code", "energy_above_hull_meV_per_atom": 35, "magnetic_order_without_4f_moments": "none"}, "notes_on_the_results": {"notes": ["The remaining notes are on the crystal's structure and ground state.", "The crystal lies 35 meV per atom above another structure of this formula, one built by analogy with a form of HoAgTe₂, in space group P-42_1m."]}, "run_times": {"this_property": ["Our DFT code, r²SCAN single point with Bader charges (8 atoms, 200 k-points): 18 s on 4 vCPUs (AMD EPYC)."]}}